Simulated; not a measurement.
{"formula": "CuAgAu2", "space_group": "I4/mmm", "property": "optical response and colour of a metal", "method": {"name": "r²SCAN", "program": "dft", "known_error": "In our tests on 21 metals, its reflectance near 633 nm missed the measured one by 4 percentage points in the median, but by 19 to 28 in copper, TiN and AuAl₂, and in an earlier test by 38 in VN."}, "notes": ["The spectrum is that of independent particles, without local fields or spin–orbit coupling. The free electrons' damping isn't calculated, but taken as 0.1 eV. The transitions between bands are smeared by 0.1 eV, and their lifetimes, which would smooth peaks and dips, are left out.", "A reflectance is a flat surface's at normal incidence, and the colour is that of its mirror reflection in daylight. They and ε are means over polarisations. The film is free-standing and has that mean ε, and the sunlight is AM1.5G. The sphere is far smaller than the wavelength, and a value for a range is a mean over photon energy. The dip is the lowest clear local minimum from 390 to 750 nm, and its place is only rough.", "r²SCAN puts the filled d bands of Cu, Ag and Au too high, so any transitions from them begin too low, in a true metal by some tenths of an eV.", "The lowest plasmon is taken as the first energy at which ε₁ rises through zero with an ε₂ under 2, or under 5 if that zero is sharp."], "values": {"unscreened_plasma_energy_of_free_electrons_eV": 8.43, "polarisation_of_plasmon_and_onset": "none, as they are those of the mean ε", "lowest_plasmon_eV": null, "interband_onset_eV": null, "reflectance_percent": {"450 nm": 43, "550 nm": 65, "633 nm": 82, "650 nm": 86}, "permittivity_at_633_nm": {"ε1": -11, "ε2": 4.1}, "dip_in_reflectance": {"wavelength_nm": 430, "reflectance_percent": 42}, "interband_ε2": {"0.5 eV": 48, "0.75 eV": 18, "1 eV": 13, "1.25 eV": 6.0, "1.5 eV": 2.7, "2 eV": 3.8, "3 eV": 8.3, "5 eV": 4.7}, "plasmonic_quality_−ε1/ε2_at_633_nm": 2.6, "colour_CIELAB": {"L*": 85, "a*": 3, "b*": 21, "C*": 21}, "sunlight_absorbed_by_an_opaque_piece_percent": 20, "daylight_through_a_10_nm_film_percent": 50, "width_of_hyperbolic_range_eV": 0.0, "absorption_of_a_small_sphere_in_water_um2_per_um3": {"400 to 700 nm": 31, "700 to 1350 nm": 0.98}, "mean_interband_ε2_from_800_to_2500_nm": 14}, "structure": {"cell": {"a": 4.015, "c": 7.951}, "sites": [["Cu", "2a", 0, 0, 0], ["Ag", "2b", 0, 0, 0.5], ["Au", "4d", 0, 0.5, 0.25]], "relaxed_in": "r²SCAN", "starting_structure": "a calculated one from the Alexandria database"}, "ground_state": {"method": "r²SCAN", "program": "dft", "energy_above_hull_meV_per_atom": 45, "magnetic_order": "none"}, "notes_on_the_results": {"notes": ["The mean ε₁ first rises through zero at 6.49 eV, but with an ε₂ of 3.4 that is too damped to count as a plasmon. With such a loss a zero counts only if its width is under a fifth of its energy, and this one's width is more than that energy. The mean ε has no plasmon up to 22 eV.", "Up to 8 eV, the mean ε₂ of the transitions between bands has a local peak of 9.1 at 3.2 eV. It is already over 1 at 0.3 eV, the lowest energy that is looked at, so no onset is given.", "At 633 nm, depending on the polarisation, it reflects 83% across c and 80% along c, a contrast of 2 points by the unrounded values.", "Between 0.5 and 5 eV, a small sphere of it in water absorbs with its most prominent peak at 2.58 eV, where its cross-section for each volume is 46 μm² per μm³ and ε is −3.5 + 5.9i. By 5 eV that cross-section has risen further, to 80. The sphere's plasmon needs ε₁ near −3.5 and a small ε₂.", "From 6.29 eV to 6.66 eV, ε₁ is negative for one polarisation and positive for another. But to count as hyperbolic it has to be larger in size than ε₂ in both, and no such range is 0.05 eV wide. Within that stretch it comes nearest at 6.40 eV, where ε is −0.14 + 3.4i across c and 0.14 + 3.4i along c.", "The remaining notes are on the crystal's structure and ground state.", "The crystal lies 45 meV per atom above another structure of this formula, one from Alexandria in space group P4/mmm."]}, "run_times": {"this_property": ["r²SCAN single point with independent-particle optics (4 atoms, 972 k-points, 486-point k-mesh for the optics, 60 bands, k·p interpolation between the k-points): 28 s on 4 vCPUs (AMD EPYC)."]}}